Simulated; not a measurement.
{"formula": "ZrGeO4", "space_group": "I4_1/amd", "property": "band gap", "method": {"name": "HSE06, without phonons or spin–orbit coupling, but for the values that name the coupling", "program": "dft"}, "caution": "The crystal's structure or ground state is in some doubt; see the notes after the results.", "structure": {"origin_choice": 2, "cell": {"a": 6.712, "c": 6.276}, "sites": [["Zr", "4a", 0, 0.75, 0.125], ["Ge", "4b", 0, 0.25, 0.375], ["O", "16h", 0, 0.0626, 0.1828]], "relaxed_in": "r²SCAN", "starting_structure": "a calculated one from the Open Quantum Materials Database"}, "values": {"band_gap_eV": 6.31, "gap_type": "direct", "valence_top_at": "Γ", "conduction_bottom_at": "Γ", "least_direct_gap_eV": 6.31, "band_gap_with_spin_orbit_eV": 6.31}, "ground_state": {"method": "r²SCAN", "program": "dft", "energy_above_hull_meV_per_atom": 20, "band_gap_eV": 5.12, "magnetic_order": "none"}, "notes_on_the_results": {"notes": ["Spin–orbit coupling doesn't change the gap in r²SCAN on this structure, and so is taken not to change HSE06's.", "The remaining notes are on the crystal's structure and ground state.", "The crystal lies 20 meV per atom above another structure of this formula, a measured one (COD 1542115) in space group I4_1/a."], "on_the_method": {"known_error": "In our tests on 19 crystals other than halides to which it gave over 6 eV, HSE06 missed the measured gap, mostly an edge of absorption, by 0.65 eV on average, and was usually too narrow."}}, "run_times": {"this_property": ["HSE06 single point with band energies (12 atoms, 32 k-points, bands at 1 k-point): 8 s on 16 vCPUs (AMD EPYC).", "r²SCAN+SOC single point with band energies (12 atoms, 4×4×4 k-mesh, with a search for the band edges over many further k-points): 6 s on 16 vCPUs (AMD EPYC).", "Together these used 3.7 vCPU-minutes.", "Of these, the runs added for a study of the band edges with spin–orbit coupling (methods run: r²SCAN+SOC) used 96 vCPU-seconds.", "A calculation may also rest on runs that weren't added for it."]}}